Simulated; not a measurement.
{"formula": "Cs2LiCl3", "space_group": "C2/c", "property": "relaxed structure and formation energy", "method": {"name": "r²SCAN+rVV10", "program": "dft"}, "notes": ["A learned potential took the relaxation's first steps, and DFT finished it. No distortion of lower symmetry was looked for, except any that an order of spins or orbitals brings, so the crystal may be unstable against one.", "The hull is built from a list of measured and predicted phases of these elements, in the same method. Most of those were relaxed by a learned potential and then loosely by DFT, which in a few left the potential's cell as it was.", "A label such as Cs1 counts that element's sites, in the structure's order.", "The formation energy is relative to bcc Cs, bcc Li and Cl₂ molecules.", "The gap of a halide in r²SCAN+rVV10 is typically 25 to 35% too narrow, by our tests."], "structure": {"cell": {"a": 7.016, "b": 13.767, "c": 16.191, "beta": 93.06}, "sites": [["Cs", "8f", 0.2153, 0.1928, 0.3427], ["Cs", "8f", 0.2531, 0.1077, 0.9281], ["Li", "8f", 0.2372, 0.4891, 0.3337], ["Cl", "4e", 0, 0.4084, 0.25], ["Cl", "4e", 0, 0.978, 0.25], ["Cl", "8f", 0.2033, 0.3446, 0.863], ["Cl", "8f", 0.2367, 0.1006, 0.5421]], "relaxed_in": "r²SCAN+rVV10", "before_relaxation": {"source": "a calculated one from the Alexandria database", "space_group": "C2/c", "cell": {"a": 7.198, "b": 14.391, "c": 16.343, "beta": 92.77}, "sites": [["Cs", "8f", 0.2231, 0.1974, 0.3459], ["Cs", "8f", 0.2474, 0.1054, 0.9278], ["Li", "8f", 0.2368, 0.4983, 0.3346], ["Cl", "4e", 0, 0.4209, 0.25], ["Cl", "4e", 0, 0.9895, 0.25], ["Cl", "8f", 0.2095, 0.3389, 0.8634], ["Cl", "8f", 0.2412, 0.096, 0.5447]]}}, "values": {"formation_energy_eV_per_atom": -2.262, "energy_above_hull_meV_per_atom": 9, "cohesive_energy_eV_per_atom": 3.45, "band_gap_eV": 5.69, "gap_is_direct": false, "least_direct_gap_eV": 5.7, "density_g_per_cm3": 3.22, "volume_Å3_per_atom": 32.53, "magnetic_order": "none", "dimensions_of_bonding": 3, "is_polar": false, "nearest_neighbours_Å": {"Li–Cl": 2.35, "Cs–Cl": 3.41}, "neighbours": {"Cs1": "7 Cl at 3.41 to 3.66 Å", "Cs2": "7 Cl at 3.42 to 3.59 Å", "Li": "4 Cl (2 at 2.35, 1 at 2.36 and 1 at 2.37 Å) [LiCl₄ tetrahedron, angles 101 to 120°]", "Cl1": "2 Li at 2.37 Å (124° apart) and 4 Cs (2 at 3.45 and 2 at 3.62 Å)", "Cl2": "2 Li at 2.35 Å (173° apart) and 4 Cs (2 at 3.51 and 2 at 3.61 Å)", "Cl3 and Cl4": "1 Li at 2.35 to 2.36 Å and 5 Cs at 3.41 to 3.66 Å"}, "lowest_mixture_of_other_formulas": [{"formula": "Cs3Li2Cl5", "space_group": "Imm2", "share_of_atoms": 0.833, "formation_energy_eV_per_atom": -2.257, "structure_is_from": "the Materials Project"}, {"formula": "CsCl", "space_group": "Pm-3m", "share_of_atoms": 0.167, "formation_energy_eV_per_atom": -2.341, "structure_is_from": "the Materials Project"}], "energy_above_that_mixture_meV_per_atom": 9}, "notes_on_the_results": {"notes": ["Through its 4 Cl, Li shares corners with 2 Li (Li–Cl–Li 124 to 173°). That count leaves out Cs.", "Another structure of this formula, one from the Materials Project in space group Cmcm, lies 1 meV per atom above the crystal, which counts as a tie, and its volume is about 5% smaller.", "No moments survive from a start with parallel spins.", "The band gap is indirect, from the zone-boundary point k = (0, 1, 0) to Γ. The least direct gap lies at Γ. Here k is in the reciprocal axes of the conventional cell."], "on_the_method": {"known_error": "On compounds with a large volume per atom in our tests, it missed measured formation enthalpies by 0.06 eV per atom and volumes by 1.7% on average. Its competing phases and elements may have used any of our builds. Put on one zero, their energies agreed within 0.13 meV per atom in nine of ten, but about one magnetic run in fifty ended in another state."}}, "run_times": {"relaxation_and_ground_state": ["The learned potential PET-MAD, first guess at the structure, which DFT may not use (24 atoms): 10 s on 4 vCPUs (AMD EPYC).", "r²SCAN+rVV10 single point, 2 runs (24 atoms): 8 s (75 k-points) and 17 s (12 k-points, spin-polarised) on 16 vCPUs.", "r²SCAN+rVV10 relaxation (24 atoms, 12 k-points, 5 steps): 13 s on 16 vCPUs (Intel Xeon).", "r²SCAN+rVV10 single point with band energies, 2 runs (24 atoms, 16 k-points): 6 s (bands at 10 k-points) and 26 s (bands at 39 k-points) on 16 vCPUs.", "Together these used 19 vCPU-minutes."]}}